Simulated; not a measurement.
{"formula": "Pd3S8", "space_group": "R-3", "property": "band gap", "method": {"name": "HSE06, without phonons or spin–orbit coupling", "program": "dft", "known_error": "In our tests HSE06 closed several narrow gaps, of up to 0.3 eV, and an optical one of 0.75 eV. A zero can also be false where the real crystal has a lower symmetry."}, "notes": ["The calculation keeps the crystal's symmetry, so it could miss a gap that needs orbitals or charges to order, or atoms to pair."], "values": {"band_gap_eV": 0.0}, "structure": {"cell": {"a": 8.406, "c": 9.888}, "sites": [["Pd", "9d", 0.5, 0, 0.5], ["S", "6c", 0, 0, 0.101], ["S", "18f", 0.0361, 0.2705, 0.3681]], "relaxed_in": "r²SCAN", "starting_structure": "a calculated one from the Alexandria database"}, "ground_state": {"method": "r²SCAN", "program": "dft", "energy_above_hull_meV_per_atom": 57, "band_gap_eV": 0.0, "magnetic_order": "none"}, "run_times": {"this_property": ["HSE06 single point with band energies (11 atoms, 81 k-points, bands at 6 k-points): 13 min on 16 vCPUs (AMD EPYC).", "HSE06 single point (11 atoms, 81 k-points): 8.9 min on 16 vCPUs (AMD EPYC).", "Together these used 5.8 vCPU-hours."]}}